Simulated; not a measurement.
{"formula": "SiS2", "space_group": "P-3m1", "property": "refractive index and optical absorption", "method": {"name": "r²SCAN+rVV10 by independent particles, moved to HSE06's gap, without excitons, local fields, phonons or spin–orbit coupling", "program": "dft", "known_error": "In our tests on 54 crystals with direct gaps over 1.2 eV, it missed the refractive index measured below the gap by 3% on average, while Abbe numbers were about a quarter too high, and absorption near the edge was often only half the measured."}, "notes": ["Local fields would lower the index and the absorption most for light polarised perpendicular to its layers. In our tests on four layered semiconductors, that index less the one within the layers was 0.2 to 0.6 too high, so a large birefringence may be half the real one, and a small one many times too small or of the wrong sign.", "The onsets share the error of HSE06's gap. In our tests on 150 semiconductors to which it gave 1 to 4 eV, HSE06 missed the measured gap by 0.3 eV on average, and was up to about 1 eV too narrow in ionic ones.", "The remaining notes are on the crystal's structure and ground state.", "The gap in r²SCAN+rVV10 is typically 20 to 30% too narrow, by our tests."], "caution": "Some of these results are doubtful; see the notes after them.", "values": {"refractive_index_at_long_wavelengths": 2.57, "electronic_permittivity": 6.61, "refractive_index_at_589_nm": 2.69, "refractive_index_at_589_nm_by_polarisation": {"across c": 2.78, "along c": 2.49}, "birefringence_at_long_wavelengths": 0.259, "birefringence_at_589_nm": 0.296, "abbe_number": null, "onset_of_direct_absorption_at_1_per_μm_eV": 3.12, "onset_above_band_gap_eV": 0.9, "onset_of_direct_absorption_at_10_per_μm_eV": 4.58, "direct_absorption_at_589_nm_per_μm": 0, "efficiency_of_an_ideal_solar_cell_0.5_μm_thick_by_direct_absorption_percent": 2.8}, "structure": {"cell": {"a": 3.281, "c": 5.894}, "sites": [["Si", "1a", 0, 0, 0], ["S", "2d", "1/3", "2/3", 0.2229]], "relaxed_in": "r²SCAN+rVV10", "starting_structure": "a calculated one from the Open Quantum Materials Database"}, "ground_state": {"method": "r²SCAN+rVV10", "program": "dft", "energy_above_hull_meV_per_atom": 98, "magnetic_order": "none"}, "notes_on_the_results": {"notes": ["Every transition is moved up by 0.54 eV, which makes the least direct gap 2.85 eV, as in HSE06. The band gap in HSE06 is 2.22 eV, and without phonons nothing is absorbed between the two.", "The transition across r²SCAN+rVV10's least direct gap, at M, is forbidden or nearly so: its Kane energy 2|p|²/m is under 0.01 eV. The first transition at that point whose mean Kane energy is 1 eV or more lies 2.62 eV higher.", "Some polarisation reaches 1 per μm at 3.08 eV, and at 3.28 eV all of them do, a spread of 0.20 eV. By axis, it is first reached at 3.08 eV across c and 3.28 eV along c.", "Up to 10 eV, the mean ε₂, smoothed, has peaks of 2.5 at 4.8 eV and 17 at 7.2 eV.", "The mean index rises by 0.0967 from 656 to 486 nm, for an Abbe number of 17.5, which doesn't count, since with phonons the crystal would absorb some of that light across its indirect gap.", "Sunlight (AM1.5G) offers 10.2 mA/cm² above the band gap of 2.22 eV, of which a film 500 nm thick on a mirror, with no reflection at its front, absorbs 1.6 by direct transitions. With only the radiative loss of a perfect absorber with that gap, a film's efficiency would be 2.8%. With so indirect a gap a real film also absorbs with a phonon's help, as silicon does, and could be far more efficient.", "The remaining notes are on the crystal's structure and ground state.", "The crystal lies 98 meV per atom above another structure of this formula, one from the Materials Project in space group P2_1/c."]}, "run_times": {"this_property": ["HSE06 single point with band energies (3 atoms, 196 k-points, bands at 4 k-points): 7 s on 16 vCPUs (AMD EPYC).", "r²SCAN+rVV10 single point with independent-particle optics, 2 runs (3 atoms, 375 k-points): 4 s (1 k-point for the optics, 6 empty bands) and 16 s (12 empty bands) on 4 vCPUs (AMD EPYC).", "Together these used 3.2 vCPU-minutes."]}}